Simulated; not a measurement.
{"formula": "KU(PO4)2", "space_group": "R-3", "property": "orbital make-up of the electronic states", "method": {"name": "r²SCAN+U (U = 1 eV on uranium), with Löwdin's projections of the states", "program": "dft", "known_error": "We haven't tested it with a U on an f shell, and without a U another choice of orbitals often changes a share by 10 to 60% of itself, and typically moves a centre by 0.1 eV, or by 0.3 for an early metal's d and 0.7 for a metal's p."}, "notes": ["The DFT code projects the states on free atoms' orbitals, made orthogonal by Löwdin's method, and our own script averages over energy, so counts and shares are approximate.", "A shell's centre is the mean energy of the middle 80% of its filled states, over all its element's atoms, and its marks are the means around their 10% and 90% points. Its count includes its share of the bonds, so a formally empty shell has one too.", "What a shell has below the lowest energy that is counted, as in the 2s bands of N, O and F, is left out, so its count can be short.", "Energies are from the valence-band top, and states are counted down to −12 eV, or −17 for K 3p. A shell may have gaps between its marks, so its centre is a mean and needn't be a level. Weight in a distant band can pull a mark far out, and the centre too.", "The U lowers the filled states of the shell that it acts on and raises the empty ones, so these figures depend on its size.", "In reality the 5f states of U are much changed by spin–orbit coupling and by correlation, which are left out, so their figures are only a rough guide.", "The shares of the highest filled and the lowest empty state are means over any states that are degenerate with them. Those within 0.3 eV can differ, since a flatter band nearby can outweigh that state.", "The rest of the states lies in shells that aren't named, such as most elements' outer s, or in no orbital, as between the atoms. Most metals' empty p shells aren't projected on, so their neighbours' counts and shares take in part of that weight.", "The d shell of U is wide enough to take in part of the neighbours' states, so its weight in the filled states can be too high.", "The remaining notes are on the crystal's structure and ground state.", "The ground state's moments on uranium are the spins alone, without the orbital moments that spin–orbit coupling brings. The real moments on uranium, and their order, may be quite different, or they may vanish.", "In our tests on UO₂, CeO₂ and CeF₃, the gap in r²SCAN+U was about 1 to 3 eV too narrow (against the measured gaps in Chen and Kaltsoyannis, J. Phys. Chem. C 126, 11426, 2022; Lukens et al., Chemical Science, 2023; and Itoh et al., Journal of Luminescence, 2009).", "With spin–orbit coupling a gap in r²SCAN+U is usually too narrow, so it needn't be nearer the real one than the gap without.", "r²SCAN+U can choose the wrong magnetic order, or give one to a crystal that really has none."], "caution": "The crystal's structure or ground state is in some doubt; see the notes after the results.", "structure": {"cell": {"a": 5.09, "c": 24.52}, "sites": [["K", "3a", 0, 0, 0], ["U", "3b", 0, 0, 0.5], ["P", "6c", 0, 0, 0.2439], ["O", "6c", 0, 0, 0.304], ["O", "18f", 0.0363, 0.4002, 0.8853]], "relaxed_in": "r²SCAN+U (U = 1 eV on uranium)", "starting_structure": "a calculated one, made by putting other elements into a structure from the Materials Project or the Crystallography Open Database and relaxing it with the learned potential PET-OMat"}, "values": {"filled_shells": {"K 3p": {"electrons_per_atom": 6.0, "centre_eV": -10.99, "lower_mark_eV": -11.1, "upper_mark_eV": -10.9}, "U 6d": {"electrons_per_atom": 1.5, "centre_eV": -4.51, "lower_mark_eV": -7.8, "upper_mark_eV": -1.9}, "U 5f": {"electrons_per_atom": 2.5, "centre_eV": -1.47, "lower_mark_eV": -4.9, "upper_mark_eV": 0.0}, "P 3p": {"electrons_per_atom": 1.1, "centre_eV": -4.92, "lower_mark_eV": -6.7, "upper_mark_eV": -1.9}, "O 2p": {"electrons_per_atom": 4.8, "centre_eV": -2.79, "lower_mark_eV": -6.1, "upper_mark_eV": -0.5}}, "shares_within_0.3_eV_of_the_valence_band_top_percent": {"O 2p": 51, "U 5f": 46, "P 3p": 1, "the rest": 2}, "shares_within_0.3_eV_of_the_conduction_band_bottom_percent": {"U 5f": 88, "O 2p": 9, "P 3p": 1, "the rest": 3}, "shares_of_the_highest_filled_state_percent": {"U 5f": 94, "O 2p": 5, "the rest": 1}, "shares_of_the_lowest_empty_state_percent": {"U 5f": 87, "O 2p": 7, "the rest": 6}, "other_spins_edge_below_the_valence_band_top_eV": 0.18, "other_spins_edge_above_the_conduction_band_bottom_eV": 0.15, "top_and_bottom_have_opposite_spins": false}, "ground_state": {"method": "r²SCAN+U", "program": "dft", "energy_above_hull_meV_per_atom": 10, "magnetic_order": "ferromagnetic", "kind_of_order_is_decided_in_this_method": false}, "notes_on_the_results": {"notes": ["The highest energy at which K 3p holds most of the states is −10.92 eV, and the next band begins 2.40 eV above that.", "The remaining notes are on the crystal's structure and ground state.", "The magnetic order is undecided, since the lowest states are too close to rank with confidence.", "The electrons with a U may settle in several states, and this is the lowest that a search found in this cell."]}, "run_times": {"this_property": ["r²SCAN+U single point with density of states (12 atoms, 6×6×6 k-mesh, 13×13×13 k-mesh for the density of states, spin-polarised): 34 s on 16 vCPUs (AMD EPYC)."]}}